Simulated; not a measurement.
{"formula": "HfFe6P4", "space_group": "P-6m2", "property": "Bader charges", "method": {"name": "r²SCAN, with Bader's analysis of the density", "program": "our DFT code", "known_error": "In our tests on over 100 crystals, our DFT code's and VASP's mean charges of an element differed by 0.01 e in the median, and by about 0.3 e at most, in perchlorates, where our DFT code's match a calculation with all the electrons."}, "notes": ["Sites are numbered by element in the order of the structure's list, and are given only where an element's atoms differ by 0.05 e or more.", "A Bader charge is not an oxidation state: in a salt it's usually smaller, and in an alloy it also counts how the atoms share the space.", "Our own script averages the atoms' charges, and gives any maximum of the density on a bond between two like atoms of a non-metal or metalloid to those atoms.", "Electrons between the atoms, as in an electride, count as an atom's unless the density has a maximum there.", "The values leave out spin–orbit coupling.", "The remaining notes are on the crystal's structure and ground state.", "r²SCAN puts the magnetic metals Cr, Fe and Co too low in energy beside many of their compounds, so one that has been made can seem unstable, most of all where that element is among its competing phases.", "r²SCAN can give a metal moments that are too large, or that the real one lacks, and can choose the wrong order."], "caution": "The crystal's structure or ground state is in some doubt; see the notes after the results.", "values": {"mean_charges_e": {"Hf": 1.79, "Fe": 0.31, "P": -0.91}, "charges_of_unlike_sites_e": {"Fe1": 0.46, "Fe2": 0.15}, "mean_basin_volumes_Å3": {"Hf": 12.4, "Fe": 10.0, "P": 14.3}}, "structure": {"cell": {"a": 6.523, "c": 3.523}, "sites": [["Hf", "1a", 0, 0, 0], ["Fe", "3j", 0.5403, 0.4597, 0], ["Fe", "3k", 0.2016, 0.7984, 0.5], ["P", "1c", "1/3", "2/3", 0], ["P", "3k", 0.8177, 0.1823, 0.5]], "relaxed_in": "r²SCAN", "starting_structure": "a calculated one, made by putting other elements into a structure from the Materials Project or the Crystallography Open Database and relaxing it with the learned potential PET-OMat"}, "ground_state": {"method": "r²SCAN", "program": "our DFT code", "energy_above_hull_meV_per_atom": 40, "magnetic_order": "antiferromagnetic"}, "notes_on_the_results": {"notes": ["The remaining notes are on the crystal's structure and ground state.", "In its magnetic order, a distortion shifts atoms by up to 0.03 Å, which is averaged out in the structure that is given."]}, "run_times": {"this_property": ["Our DFT code, r²SCAN single point with Bader charges (22 atoms, 448 k-points, spin-polarised): 88 s on 16 vCPUs (AMD EPYC)."]}}